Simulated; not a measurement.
{"material": "amorphous Ni₆₃Si₂₀B₁₇", "nominal_atomic_percent": {"B": 17.0, "Ni": 63.0, "Si": 20.0}, "how_its_cells_were_made": "The learned potential PET-MAD-S 1.6 cooled 6 melts of about 100 atoms (starting temperature 2300 to 2600 K) at 64 to 71 K/ps, with its pressure corrected to DFT's, to 45% of their starting temperature, and then to 300 K in a few ps. VASP, in r²SCAN at one k-point, without spin, then relaxed each glass's atoms and volume at 0 K. So fast a quench leaves more disorder than a real glass has, and the composition may really crystallise or unmix.", "cell": "Number 3 of 6. One cell's values scatter about the glass's.", "atoms_in_the_cell": {"B": 16, "Ni": 62, "Si": 20}, "structure": {"method": "A learned potential's quench, relaxed in r²SCAN by VASP.", "cubic_cell_side_angstrom": 9.958, "positions_angstrom": {"B": [[1.2, 0.35, 8.65], [9.68, 2.75, 6.23], [7.39, 5.69, 4.11], [9.11, 6.26, 4.27], [6.32, 6.3, 8.27], [7.56, 5.11, 7.68], [3.24, 3.35, 6.82], [1.94, 5.82, 5.91], [4.54, 6.04, 1.35], [9.3, 8.21, 2.09], [8.91, 9.5, 0.94], [0.5, 9.27, 5.44], [7.33, 9.23, 0.17], [6.79, 3.56, 6.53], [5.97, 6.88, 4.25], [3.19, 5.13, 0.52]], "Ni": [[2.69, 7.05, 0.87], [8.33, 7.48, 0.42], [4.5, 6.24, 9.23], [7.5, 8.83, 2.43], [7.88, 1.86, 6.16], [4.07, 6.52, 5.01], [1.27, 5.06, 0.25], [7.9, 1.28, 0.86], [3.72, 7.72, 7.29], [5.81, 8.93, 4.27], [8.09, 3.19, 8.29], [2.3, 2.96, 0.79], [9.57, 0.35, 2.65], [6.28, 9.83, 6.51], [4.76, 4.02, 0.83], [5.59, 4.33, 8.03], [7.75, 7.55, 5.03], [9.24, 3.57, 0.89], [3.08, 4.19, 8.7], [4.2, 0.74, 3.77], [0.34, 1.27, 0.27], [5.88, 1.99, 7.64], [1.87, 0.03, 6.67], [3.23, 9.24, 1.92], [3.2, 5.08, 2.61], [1.15, 5.81, 4.05], [9.45, 5.3, 8.42], [1.97, 8.53, 8.82], [6.14, 8.32, 8.55], [2.77, 4.3, 5.02], [4.5, 7.4, 2.81], [6.58, 1.31, 3.03], [4.91, 3.67, 5.69], [6.42, 5.56, 5.93], [1.17, 4.05, 6.9], [8.61, 4.37, 6.03], [5.69, 5.34, 2.99], [9.37, 9.21, 8.96], [3.88, 1.54, 6.11], [5.94, 7.48, 0.87], [2.75, 0.55, 9.89], [9.82, 1.12, 4.99], [1.96, 7.8, 5.48], [8.85, 4.71, 3.12], [8.03, 7.11, 7.53], [0.2, 6.49, 1.94], [4.37, 1.65, 1.54], [8.73, 9.39, 6.5], [9.76, 1.41, 7.69], [7.11, 5.09, 9.72], [4.18, 0.08, 7.93], [2.6, 2.61, 3.35], [6.95, 3.55, 1.87], [9.95, 6.29, 6.08], [6.98, 3.55, 4.34], [0.42, 3.45, 4.48], [9.92, 8.09, 3.94], [0.93, 8.85, 1.13], [2.21, 2.03, 8.01], [5.74, 0.46, 9.8], [1.88, 9.93, 4.07], [1.84, 6.25, 7.89]], "Si": [[0.4, 8.07, 7.26], [5.87, 1.63, 5.13], [1.05, 4.15, 2.36], [3.91, 5.44, 6.97], [4.1, 8.55, 9.68], [1.84, 2.13, 5.56], [2.2, 7.59, 3.1], [7.92, 9.89, 4.45], [8.71, 2.42, 2.96], [7.59, 0.61, 8.27], [1.83, 1.02, 1.99], [5.4, 9.54, 2.01], [0.53, 3.28, 9.0], [5.78, 7.67, 6.35], [6.48, 2.77, 9.82], [7.58, 5.85, 1.76], [4.85, 3.2, 3.19], [3.83, 9.22, 5.53], [4.16, 2.22, 9.18], [0.46, 7.03, 9.64]]}}, "density": {"method": "The volume that VASP's r²SCAN gave after the learned potential's quench.", "known_error": "Against 31 measured amorphous metals it was 3% high on average, and its root-mean-square error in a change was 9%.", "g_per_cm3": 7.36}, "resistivity": {"method": "Calculated by the Kubo–Greenwood formula, in r²SCAN without spin, by our plane-wave PAW DFT code, at 500 eV on a shifted 3×3×3 mesh. The formula's delta function is broadened to a half-width of 0.1 eV at 1/e of its height. The conductivity is averaged over the axes. The structure is VASP's relaxed one, with no thermal motion, so the temperature enters only by the Fermi function. Spin–orbit coupling, localisation beyond the cell, and a real sample's impurities, voids and surfaces are left out.", "known_error": "It narrowly missed our bar on 93 measured amorphous metals with under 40% of Mn, Fe and Co. It was about 10% low on average, and the root-mean-square error of the logarithm was 26% (32% among films), against 53% for one constant. By a split made afterwards, the 71 that are based on transition metals give 21% against 28%, with 83% of clearly different pairs in the right order, where our bar is 85%. All ten that measure over 300 µΩ cm came out at 0.4 to 0.7 of that. Only one of the 93 held nitrogen, and none was a boride or phosphide of an early transition metal.", "cautions": ["Some of these results are doubtful; see the notes after them."], "at_300_k_microohm_cm": 161.0, "at_other_broadenings_microohm_cm": {"0.05 eV": 171.0, "0.2 eV": 154.0, "0.4 eV": 156.0}, "notes_on_the_results": {"cautions": ["In this cell, the program found no broadening at which the conductivity is level at 300 K.", "Among the checked alloys that were calculated at 100 to 200 µΩ cm, one constant did as well as this method (22%), so a small difference from another such alloy may not be real."]}}, "density_of_states": {"method": "Our sums over the same levels, in r²SCAN without spin, by our plane-wave PAW DFT code, each broadened by exp(−x²/s²) with s = 0.15 eV, and counting both spins.", "known_error": "It wasn't checked against measurements. A measured Sommerfeld coefficient is larger than the bare one, by the electrons' coupling to vibrations and spins.", "at_the_fermi_level_per_ev_and_atom": 0.43}, "run_times": ["r²SCAN ground state and Kubo–Greenwood sums in our DFT code (98 atoms): 152 s on 16 vCPUs (AMD EPYC)."]}